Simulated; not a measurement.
{"material": "amorphous Ti₀.₉Si₀.₁O₂ on GaN", "family": "amorphous insulators on GaN and silicon carbide", "design": {"channel": "GaN", "host": "Ti", "guest": "Si", "share": 0.1, "nitrogen": 0}, "what": "one cell of amorphous Ti₀.₉Si₀.₁O₂", "formula": "Ti32O72Si4", "method": "Quenched from the melt with the learned potential PET-MAD, which also gave the vibrations, and relaxed with its cell in r²SCAN (our DFT code). The gap with vibrations is from one snapshot, so its difference from the gap at rest is noisy. A gap is at Γ. It passes over one filled level for every 20 anions, and up to as many empty ones that are spread over fewer than ten atoms. The number of empty levels that are passed over is 0 in r²SCAN, 0 in HSE06, and in dielectric-dependent PBE0 0 at rest and 2 in the snapshot. So those four gaps may not all end on the same level. With no empty level passed over in each, and the same filled ones, the gaps would be 3.48, 4.66, 5.30 and 4.75 eV. Our DFT code is version 0.2.0, and VASP is version 6.6.1, in our patched build r10. PET-MAD gives forces in two ways, as the gradient of its energy and by a quicker direct prediction, which needn't agree with it. This cell was quenched with the gradient, and the glasses in the method's own check against measurements with the direct forces. The optical permittivity is from r²SCAN in VASP.", "check_against_measurements": {"summary": "Barriers for holes were compared with 18 photoemission values from three groups, mostly of simple oxides on GaN. A change of insulator within one group's values was 0.63 eV off, against 1.03 eV for predicting no change, but among the metal oxides alone it was hardly better than predicting no change. Barriers for electrons failed the same check (1.6 eV off, no better than no change), and oxynitrides, the interface's own dipole and the other properties are unchecked.", "properties": {"barrier for holes": {"bar": "missed, with an error in a change of 0.63 eV, where 0.5 was allowed and predicting no change gives 1.03", "least_change_taken_as_resolved": "0.65 eV"}}, "failed": {"barrier for electrons": "an error in a change of 1.63 eV, against a bar of 0.50 and 1.60 for predicting no change"}}, "known_limit": "Against 12 measured cases on GaN and SiC, ten of this method's conduction edges were within about 0.8 eV, as often high as low. MgO's was about 3 eV too low, and that of an oxide of Al and Ti 1.5 eV too high. So a change in the barrier for electrons between insulators was no better than predicting none.", "caveats": ["By our own rule, a cell is partly crystallised if its cations' strongest Bragg peak is over half a perfect crystal's. Glassy ones have 0.15 to 0.4 of it, and some lie between.", "The hybrid's gaps of these glasses can miss those of real films by about 2 eV either way. Silica's is 9.9 eV against a measured 8.9 (Afanas'ev and Stesmans, 2000), and MgO's barriers on GaN are 2.3 eV for holes and 0.1 for electrons, against a measured 1.2 and 2.8 (Supardan and colleagues, 2019)."], "quench_ps": 13.8, "partly_crystallised": false, "density_g_cm3": 3.074, "optical_permittivity_zz": 4.223, "gap_ev": {"r2scan": 3.483, "hse06": 4.663, "dielectric_dependent_pbe0": 5.302, "dielectric_dependent_pbe0_with_vibrations": 4.926}, "cations": {"Si": {"anions_around": 4.0, "median_bond_angstrom": 1.626}, "Ti": {"anions_around": 5.219, "median_bond_angstrom": 1.903}}, "largest_force_left_ev_angstrom": 0.037, "structure_from_learned_potential": {"lattice_angstrom": [[11.507, 0.0, 0.0], [0.0, 11.507, 0.0], [0.0, 0.0, 11.507]], "sites_fractional": [["O", 0.8793, 0.5726, 0.9926], ["Ti", 0.145, 0.3233, 0.9012], ["O", 0.897, 0.1257, 0.9164], ["O", 0.5876, 0.0712, 0.7436], ["Ti", 0.8179, 0.3536, 0.6447], ["Ti", 0.258, 0.266, 0.1385], ["O", 0.5214, 0.7091, 0.6367], ["O", 0.3495, 0.3892, 0.4349], ["Ti", 0.5971, 0.122, 0.8903], ["O", 0.2836, 0.5777, 0.3449], ["O", 0.7714, 0.4937, 0.3748], ["O", 0.5097, 0.2737, 0.8708], ["Ti", 0.9912, 0.0508, 0.2843], ["O", 0.1098, 0.9816, 0.2132], ["O", 0.852, 0.0187, 0.1778], ["O", 0.9425, 0.4459, 0.2308], ["Ti", 0.8426, 0.9944, 0.0166], ["Ti", 0.4651, 0.0664, 0.6387], ["O", 0.6833, 0.8228, 0.8461], ["O", 0.9735, 0.7442, 0.5503], ["O", 0.4669, 0.452, 0.6459], ["O", 0.9238, 0.2911, 0.4777], ["O", 0.2883, 0.1239, 0.5396], ["O", 0.6472, 0.0826, 0.3073], ["O", 0.4679, 0.0669, 0.9566], ["Ti", 0.5055, 0.1372, 0.2634], ["Ti", 0.0061, 0.59, 0.8948], ["O", 0.5485, 0.4668, 0.4038], ["O", 0.9136, 0.7346, 0.8216], ["O", 0.4274, 0.8351, 0.9487], ["O", 0.0651, 0.1778, 0.6259], ["O", 0.9006, 0.3535, 0.0316], ["O", 0.312, 0.6247, 0.0113], ["Ti", 0.5637, 0.7528, 0.9179], ["Ti", 0.2728, 0.7507, 0.92], ["Ti", 0.6124, 0.8105, 0.5574], ["O", 0.6911, 0.845, 0.2287], ["O", 0.6297, 0.7042, 0.4357], ["O", 0.9517, 0.2011, 0.2343], ["O", 0.156, 0.3125, 0.465], ["Ti", 0.4117, 0.3318, 0.7663], ["O", 0.1097, 0.243, 0.0407], ["Ti", 0.7483, 0.9626, 0.3103], ["O", 0.0302, 0.5678, 0.7402], ["O", 0.1077, 0.47, 0.9397], ["O", 0.4625, 0.2383, 0.6352], ["O", 0.6755, 0.3464, 0.5738], ["O", 0.8323, 0.8286, 0.0467], ["Ti", 0.8337, 0.4997, 0.1222], ["Si", 0.7392, 0.7601, 0.1265], ["O", 0.455, 0.0008, 0.1888], ["Ti", 0.3127, 0.2284, 0.4232], ["Ti", 0.01, 0.3128, 0.1529], ["Ti", 0.0232, 0.5968, 0.5872], ["O", 0.7034, 0.4138, 0.1315], ["O", 0.5322, 0.2374, 0.1459], ["Ti", 0.41, 0.4969, 0.3], ["Ti", 0.389, 0.9734, 0.051], ["O", 0.2546, 0.0794, 0.0658], ["Ti", 0.0376, 0.8484, 0.8767], ["O", 0.5191, 0.4672, 0.0119], ["O", 0.2471, 0.8697, 0.0547], ["Ti", 0.6436, 0.5901, 0.3345], ["Ti", 0.3657, 0.4777, 0.0056], ["O", 0.7281, 0.9046, 0.4616], ["O", 0.6974, 0.0246, 0.9803], ["O", 0.0397, 0.9553, 0.0035], ["Ti", 0.9547, 0.0953, 0.7483], ["Ti", 0.5275, 0.3562, 0.5257], ["O", 0.5481, 0.6175, 0.843], ["O", 0.8412, 0.2051, 0.7065], ["Si", 0.1566, 0.9753, 0.0817], ["O", 0.7683, 0.8153, 0.6485], ["O", 0.9108, 0.9431, 0.3745], ["O", 0.5153, 0.9382, 0.557], ["Ti", 0.4436, 0.6004, 0.7291], ["Ti", 0.8592, 0.2847, 0.8931], ["O", 0.323, 0.1808, 0.27], ["Si", 0.8088, 0.8226, 0.7852], ["Ti", 0.2148, 0.1239, 0.6979], ["Ti", 0.9096, 0.4411, 0.4045], ["O", 0.346, 0.0353, 0.7323], ["O", 0.0943, 0.7104, 0.9532], ["O", 0.7721, 0.6396, 0.1982], ["O", 0.366, 0.4703, 0.835], ["Ti", 0.2003, 0.4837, 0.443], ["O", 0.8854, 0.9389, 0.8258], ["O", 0.2542, 0.2639, 0.7708], ["Ti", 0.8832, 0.8776, 0.5291], ["O", 0.4818, 0.2143, 0.4158], ["O", 0.5153, 0.5996, 0.2411], ["O", 0.7035, 0.25, 0.9478], ["O", 0.2981, 0.3247, 0.9899], ["Si", 0.0488, 0.2234, 0.4942], ["O", 0.8959, 0.4869, 0.5724], ["O", 0.6261, 0.7201, 0.0532], ["O", 0.0159, 0.2824, 0.8257], ["O", 0.1878, 0.5577, 0.5751], ["O", 0.1542, 0.3394, 0.2273], ["O", 0.0422, 0.5311, 0.4191], ["O", 0.1739, 0.8489, 0.8169], ["Ti", 0.6006, 0.3373, 0.0419], ["O", 0.9325, 0.9903, 0.6184], ["O", 0.3586, 0.4128, 0.1724], ["O", 0.8104, 0.4067, 0.7893], ["O", 0.0661, 0.1148, 0.4084], ["O", 0.3264, 0.6901, 0.7847], ["O", 0.1058, 0.0573, 0.7922]]}, "structure_after_r2scan": {"lattice_angstrom": [[11.434, 0.113, -0.127], [0.113, 11.548, 0.145], [-0.127, 0.145, 11.444]], "sites_fractional": [["O", 0.8822, 0.5716, 0.9947], ["Ti", 0.146, 0.3265, 0.8987], ["O", 0.9001, 0.1256, 0.9152], ["O", 0.5832, 0.0797, 0.7416], ["Ti", 0.8137, 0.3541, 0.6477], ["Ti", 0.2592, 0.2603, 0.1349], ["O", 0.5245, 0.7104, 0.6337], ["O", 0.3492, 0.3875, 0.4322], ["Ti", 0.5942, 0.1257, 0.8888], ["O", 0.2787, 0.579, 0.3462], ["O", 0.7681, 0.4949, 0.3752], ["O", 0.5119, 0.2812, 0.8685], ["Ti", 0.9972, 0.0458, 0.2862], ["O", 0.117, 0.9747, 0.2181], ["O", 0.8569, 0.0134, 0.177], ["O", 0.9408, 0.4396, 0.2333], ["Ti", 0.8444, 0.9941, 0.0149], ["Ti", 0.4577, 0.0696, 0.6337], ["O", 0.6776, 0.8249, 0.8447], ["O", 0.9716, 0.7369, 0.5505], ["O", 0.4668, 0.4558, 0.6445], ["O", 0.9249, 0.2865, 0.4649], ["O", 0.2958, 0.1216, 0.5417], ["O", 0.6547, 0.0844, 0.3077], ["O", 0.4628, 0.0748, 0.9543], ["Ti", 0.5087, 0.1368, 0.2647], ["Ti", 0.01, 0.5874, 0.9011], ["O", 0.5437, 0.4703, 0.4007], ["O", 0.9115, 0.7331, 0.8254], ["O", 0.4291, 0.8406, 0.9492], ["O", 0.0636, 0.1745, 0.6246], ["O", 0.8985, 0.3541, 0.0319], ["O", 0.3158, 0.6299, 0.0096], ["Ti", 0.5598, 0.7494, 0.9121], ["Ti", 0.2774, 0.7582, 0.9192], ["Ti", 0.6117, 0.8126, 0.5543], ["O", 0.6924, 0.8474, 0.222], ["O", 0.6243, 0.7067, 0.4312], ["O", 0.9546, 0.1935, 0.2282], ["O", 0.1579, 0.3104, 0.4671], ["Ti", 0.4078, 0.3386, 0.7638], ["O", 0.11, 0.2441, 0.0383], ["Ti", 0.7528, 0.9608, 0.306], ["O", 0.0296, 0.5646, 0.7456], ["O", 0.1211, 0.4725, 0.9493], ["O", 0.4546, 0.245, 0.6337], ["O", 0.6732, 0.3453, 0.5702], ["O", 0.8357, 0.8267, 0.0442], ["Ti", 0.8308, 0.4998, 0.124], ["Si", 0.741, 0.7609, 0.1234], ["O", 0.4627, 0.0021, 0.1878], ["Ti", 0.3149, 0.2269, 0.4217], ["Ti", 0.0113, 0.3103, 0.1532], ["Ti", 0.0242, 0.5896, 0.5902], ["O", 0.6999, 0.4162, 0.1301], ["O", 0.5302, 0.2386, 0.1454], ["Ti", 0.4057, 0.501, 0.2957], ["Ti", 0.3932, 0.9758, 0.0503], ["O", 0.254, 0.0792, 0.069], ["Ti", 0.0321, 0.8411, 0.8887], ["O", 0.5107, 0.4676, 0.0098], ["O", 0.2511, 0.8709, 0.0551], ["Ti", 0.6374, 0.5931, 0.3332], ["Ti", 0.3567, 0.4781, 0.0042], ["O", 0.7308, 0.8987, 0.4579], ["O", 0.6968, 0.0248, 0.9791], ["O", 0.0394, 0.955, 0.0074], ["Ti", 0.9535, 0.0903, 0.7473], ["Ti", 0.5224, 0.3574, 0.5251], ["O", 0.5578, 0.6118, 0.8387], ["O", 0.843, 0.2038, 0.704], ["Si", 0.1588, 0.974, 0.0848], ["O", 0.7672, 0.8164, 0.6502], ["O", 0.9146, 0.9427, 0.379], ["O", 0.5152, 0.9422, 0.5567], ["Ti", 0.4472, 0.6023, 0.728], ["Ti", 0.8574, 0.2843, 0.8954], ["O", 0.3275, 0.1758, 0.2703], ["Si", 0.8052, 0.8232, 0.7886], ["Ti", 0.2143, 0.1255, 0.704], ["Ti", 0.9083, 0.4399, 0.4047], ["O", 0.3467, 0.0337, 0.7359], ["O", 0.0956, 0.7066, 0.9618], ["O", 0.7742, 0.6399, 0.1978], ["O", 0.3587, 0.476, 0.8301], ["Ti", 0.2004, 0.4826, 0.4453], ["O", 0.8811, 0.9379, 0.8312], ["O", 0.2515, 0.2677, 0.7686], ["Ti", 0.8844, 0.8738, 0.5317], ["O", 0.4848, 0.2131, 0.4173], ["O", 0.5086, 0.6038, 0.2348], ["O", 0.7035, 0.2479, 0.953], ["O", 0.3027, 0.319, 0.9881], ["Si", 0.0512, 0.2207, 0.4905], ["O", 0.8998, 0.4781, 0.5753], ["O", 0.628, 0.7199, 0.0484], ["O", 0.0106, 0.3013, 0.826], ["O", 0.1894, 0.5517, 0.58], ["O", 0.1566, 0.3318, 0.2274], ["O", 0.0413, 0.5295, 0.4201], ["O", 0.1638, 0.8493, 0.8191], ["Ti", 0.5981, 0.338, 0.04], ["O", 0.9363, 0.9828, 0.6243], ["O", 0.3525, 0.4158, 0.171], ["O", 0.7945, 0.4035, 0.7902], ["O", 0.0744, 0.1121, 0.4084], ["O", 0.339, 0.7033, 0.7855], ["O", 0.108, 0.068, 0.8028]]}, "run_times": ["r²SCAN and HSE06 on the channel's crystal in our DFT code (4 atoms): 11 s on 16 vCPUs (Intel Xeon).", "melt and quench of the insulator on the channel with PET-MAD, 10 runs (288 atoms): 1,422 to 3,079 s each on 16 vCPUs (AMD EPYC, Intel Xeon).", "r²SCAN relaxation of the stack in our DFT code, 10 runs (378 atoms): 471 to 1,401 s each on 16 vCPUs (AMD EPYC, Intel Xeon).", "melt, quench and vibrations of the glass with PET-MAD, on its energy's gradient, 6 runs (108 atoms): 4,303 to 5,772 s each on 4 vCPUs (AMD EPYC).", "r²SCAN relaxation of the glass in our DFT code, 6 runs (108 atoms): 199 to 371 s each on 16 vCPUs (AMD EPYC, Intel Xeon).", "levels of the glass in our DFT code, once with HSE06 and twice with dielectric-dependent PBE0, 6 runs (108 atoms): 349 to 1,099 s each on 16 vCPUs (AMD EPYC, Intel Xeon)."]}